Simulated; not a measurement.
{"formula": "TiSnO3", "space_group": "P2_1/m", "property": "point defect", "of": {"defect": "Al on Ti's site"}, "method": {"name": "HSE06 supercell at one k-point, with the atoms held where r²SCAN+rVV10 left them after a search in PBEsol, and corrected for its size", "program": "VASP 6.6.1, with our DFT code for the band gap and the permittivities, and pydefect 0.10.1 for the correction", "known_error": "Only two deep acceptors' levels were checked, which were 0.06 and 0.13 eV deeper than measured; it binds localised holes less deeply than our study in r²SCAN, by up to 2 eV in the widest gaps."}, "notes": ["Charges from +1 to −1 were calculated, in a supercell of 60 atoms whose images lie 9.6 Å apart. There, at one mean-value k-point, away from Γ, VASP relaxed nine defect structures with PBEsol, and then, with r²SCAN+rVV10, the best at each charge that the defect held. A relaxation stops, often at its first step in the second functional, once it is predicted to gain under 4 meV more in the first or 8 meV in the second, and that gain is counted. One that runs out of steps may have up to 50 meV left. The size correction (after Kumagai and Oba) uses a static permittivity of 11 to 38 by axis.", "VASP then ran HSE06 on four of the defect's structures and on the perfect cell, with the atoms held. Those are the states that were stable in r²SCAN or might become so, and the hybrid hasn't tested any other charge. The valence-band top is the perfect cell's highest level, moved by r²SCAN's step from its k-point to the true top, and the gap of 3.1 eV is HSE06's by our DFT code. These values leave out spin–orbit coupling, which hardly changes the ground state's gap.", "This Al has no valence electron left to give once the defect's charge is −1, so at +1 the further holes are on the host's atoms. Only the nearest neighbours are listed, so longer bonds may be left out.", "In such a compound of Ti, HSE06's gap may be too wide as well as too narrow, and the levels' depths err with it.", "The remaining notes are on the crystal's structure and ground state.", "The gap in r²SCAN+rVV10 is typically 20 to 30% too narrow, by our tests."], "caution": "Some of these results are doubtful; see the notes after them.", "structure": {"cell": {"a": 6.151, "b": 3.658, "c": 6.702, "beta": 111.4}, "sites": [["Ti", "2e", 0.0178, 0.25, 0.1936], ["Sn", "2e", 0.4196, 0.25, 0.7225], ["O", "2e", 0.0532, 0.25, 0.902], ["O", "2e", 0.3091, 0.25, 0.3865], ["O", "2e", 0.8059, 0.25, 0.3269]], "relaxed_in": "r²SCAN+rVV10", "starting_structure": "a calculated one from the Alexandria database"}, "values": {"host_band_gap_eV": 3.09, "stable_charges": [1, -1], "transition_levels": [{"charges": "+1/-1", "above_valence_band_eV": 0.67, "below_conduction_band_eV": 2.41}]}, "ground_state": {"method": "r²SCAN+rVV10", "program": "our DFT code", "energy_above_hull_meV_per_atom": 68, "magnetic_order": "none"}, "notes_on_the_results": {"notes": ["As the Fermi level rises through the gap, the defect's charge goes from +1 to −1. (+1/−1) lies 0.67 eV above the valence-band top and 2.41 eV below the conduction-band bottom. It takes more than one electron at once (negative U), and there the charge 0 lies 0.21 eV higher.", "Counting from the valence-band top, the study from r²SCAN+rVV10's energies, in the same gap, has (+1/0) at 0.54 eV; (0/−1) at 0.59 eV. That study's energy at a charge of 0 isn't plain r²SCAN's, whose self-interaction tends to spread a carrier. The trapped hole's energy is taken from its orbital, as calculated in the same structure without that carrier.", "At a charge of −1, it has 5 O at 1.80 to 1.92 Å, where Ti had 5 O at 1.79 to 2.04 Å. At a charge of +1, it has 5 O at 1.79 to 1.88 Å, where Ti had 5 O at 1.79 to 2.04 Å.", "At a charge of +1, HSE06 leaves a force of 0.7 eV/Å, net of any in the perfect cell, on an atom, so that state might gain up to some tenths of an eV by relaxing. With self-interaction taken out, the study in r²SCAN traps a hole 0.59 eV from the valence-band top, at a charge of 0. Methods can differ by half an eV or more on such a carrier, even on one structure.", "The remaining notes are on the crystal's structure and ground state.", "Another structure of this formula, one from the Materials Project in space group R-3, lies 41 meV per atom below the crystal."]}, "run_times": {"this_property": ["Our DFT code, r²SCAN single point, 2 runs (10 atoms): 5 s (80 k-points) and 7 s (270 k-points) on 4 vCPUs (AMD EPYC).", "Our DFT code, r²SCAN single point with band energies, 2 runs (10 atoms, 80 k-points): 5 s (bands at 19 k-points) and 9 s (bands at 138 k-points) on 4 vCPUs (AMD EPYC).", "Our DFT code, HSE06 single point with band energies (10 atoms, 80 k-points, bands at 5 k-points): 61 s on 16 vCPUs (AMD EPYC).", "Our DFT code, r²SCAN single point with band energies (10 atoms, 128 k-points, bands at 4 k-points): 8 s on 4 vCPUs (AMD EPYC).", "Our DFT code, r²SCAN DFPT Γ-point phonons, permittivity and Born charges with their ground state (10 atoms, 96 k-points, further k-points of its own for the field's response): 33 s on 16 vCPUs (Intel Xeon).", "pydefect, finite-size charge corrections, 19 runs: 2 to 3 s each on 4 vCPUs, summing to 43 s.", "Its runs, timed or not, include those on the perfect crystal, and the semilocal search for the defect's structures."]}}